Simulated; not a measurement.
{"formula": "Nd3OsO7", "space_group": "Cmcm", "property": "relaxed structure and formation energy", "method": {"name": "r²SCAN", "program": "our DFT code", "known_error": "On compounds of trivalent lanthanides with 4f in the core in our tests, it missed measured volumes by 1.5% and five formation enthalpies by 0.1 eV per atom on average. Its competing phases and elements may have used any of our builds. Put on one zero, their energies agreed within 0.13 meV per atom in nine of ten, but about one magnetic run in fifty ended in another state."}, "notes": ["A learned potential took the relaxation's first steps, and DFT finished it. No distortion of lower symmetry was looked for, except any that an order of spins or orbitals brings, so the crystal may be unstable against one.", "The values with spin–orbit coupling rest on a further run, with no atom moved and the spins started along c. All the others leave it out.", "The hull is built from a list of measured and predicted phases of these elements, in the same method. Most of those were relaxed by a learned potential and then loosely by DFT, which in a few left the potential's cell as it was.", "A label such as Nd1 counts that element's sites, in the structure's order.", "The formation energy is relative to double hcp Nd, hcp Os and O₂ molecules.", "Nd is calculated as trivalent, with its 4f electrons held in the core, so their moment and levels are left out. Its PAW file is pslibrary's, regenerated with an added f projector that was set by agreement with VASP.", "Holding 4f in the core leaves false steps in formation energy from one lanthanide to the next. In our tests against measurement, and relative to La₂O₃, the sesquioxides in plain r²SCAN are bound too weakly by 0.4 eV for each Pr, 0.25 for Nd and 0.1 for Sm, and too strongly by up to 0.1 for Tb to Er and 0.2 for Tm. Gd's and Lu's, with 4f in the valence, are 0.15 and 0.2 too weak on that scale. The steps are smaller in alloys. The energy above the hull mostly cancels these steps. A frozen 4f shell overstates the lanthanides' contraction. In our r²SCAN tests against measured cells, insulators' volumes were typically 2% too large with Pr or Nd and 1 to 2% too small with Dy to Tm, against 0.5% too large with Y, La or Lu.", "Its gap is called direct or indirect in the zone of the magnetic cell, which is twice as large as the crystal's primitive cell and folds its bands.", "With spin–orbit coupling a gap in r²SCAN is usually too narrow, so it needn't be nearer the real one than the gap without.", "Its values with spin–orbit coupling are our DFT code's without it, plus the changes that VASP finds in r²SCAN, since our DFT code can't add it with our PAW files that hold 4f electrons in the core.", "The magnetic orders were compared without spin–orbit coupling, which is strong on Os, and can change which is lowest.", "r²SCAN can choose the wrong magnetic order, or give one to a crystal that really has none."], "caution": "Some of these results are doubtful; see the notes after them.", "structure": {"cell": {"a": 10.956, "b": 7.461, "c": 7.547}, "sites": [["Nd", "4a", 0, 0, 0], ["Nd", "8g", 0.2238, 0.3049, 0.25], ["Os", "4b", 0, 0.5, 0], ["O", "4c", 0, 0.426, 0.25], ["O", "8g", 0.1315, 0.0271, 0.25], ["O", "16h", 0.1248, 0.314, 0.5376]], "relaxed_in": "r²SCAN", "before_relaxation": {"source": "a calculated one from the Materials Project", "space_group": "Cmcm", "cell": {"a": 10.959, "b": 7.445, "c": 7.56}, "sites": [["Nd", "4a", 0, 0, 0], ["Nd", "8g", 0.2228, 0.3057, 0.25], ["Os", "4b", 0, 0.5, 0], ["O", "4c", 0, 0.4162, 0.25], ["O", "8g", 0.1315, 0.0272, 0.25], ["O", "16h", 0.1254, 0.3141, 0.5396]]}}, "values": {"formation_energy_eV_per_atom": -2.929, "energy_above_hull_meV_per_atom": 0, "band_gap_eV": 1.25, "gap_is_direct": false, "least_direct_gap_eV": 1.27, "density_g_per_cm3": 7.91, "volume_Å3_per_atom": 14.02, "magnetic_order_without_4f_moments": "antiferromagnetic", "kind_of_order_is_decided_in_this_method": true, "net_moment_without_4f_moments_μB_per_formula_unit": 0.0, "formation_energy_with_spin_orbit_eV_per_atom": -2.919, "band_gap_with_spin_orbit_eV": 0.92, "dimensions_of_bonding": 3, "is_polar": false, "nearest_neighbours_Å": {"Os–O": 1.97, "Nd–O": 2.29}, "neighbours": {"Nd1": "8 O (4 at 2.38 and 4 at 2.73 Å) [NdO₈ cube]", "Nd2": "7 O at 2.29 to 2.61 Å [distorted NdO₇ pentagonal bipyramid; 2 more O at 3.44 Å]", "Os": "6 O at 1.97 Å [OsO₆ octahedron, angles 87 to 93°]", "O1": "2 Os at 1.97 Å (147° apart) and 2 Nd at 2.61 Å", "O2": "4 Nd (1 at 2.29, 1 at 2.31 and 2 at 2.38 Å)", "O3": "1 Os at 1.97 Å and 3 Nd (1 at 2.43, 1 at 2.47 and 1 at 2.73 Å)"}, "shortest_distances_of_other_pairs_Å": {"Nd–Os": 3.42, "Nd–Nd": 3.77, "Os–Os": 3.77}, "lowest_mixture_of_other_formulas": [{"formula": "Nd4Os2O11", "space_group": "P4_2/n", "share_of_atoms": 0.773, "formation_energy_eV_per_atom": -2.716, "structure_is_by_analogy": true}, {"formula": "Nd2O3", "space_group": "Ia-3", "share_of_atoms": 0.227, "formation_energy_eV_per_atom": -3.616, "structure_is_from": "the Materials Project"}], "energy_above_that_mixture_meV_per_atom": -8}, "notes_on_the_results": {"notes": ["Through its 8 O, Nd1 shares edges with 10 Nd and 2 Os. Through its 7 O, Nd2 shares edges with 6 Nd and 2 Os, and corners with 3 Nd and 2 Os. Through its 6 O, Os shares edges with 6 Nd, and corners with 4 Nd and 2 Os (Os–O–Os 147°).", "Another structure of this formula, one built by analogy with a form of Nd₃NbO₇, in space group Pnma, lies 2 meV per atom below the crystal, which counts as a tie, and has nearly the same volume.", "The relaxed crystal is itself among the listed phases, one from the Materials Project, and the Materials Project or the COD lists a sample in its space group.", "In VASP's r²SCAN, the gap with spin–orbit coupling is 0.97 eV, against 1.31 eV without it. Its band edges weren't searched for again with spin–orbit coupling, so its gap with that may be too wide.", "Without a U, the gap in r²SCAN of a compound with moments on an open d shell can be several times too narrow."]}, "run_times": {"relaxation_and_ground_state": ["The learned potential PET-OMat, first guess at the structure, which DFT may not use (22 atoms): 9 s on 4 vCPUs (Intel Xeon).", "Our DFT code, r²SCAN single point, 5 runs (22 atoms): from 12 s (48 k-points, light settings) to 21 s (36 k-points, spin-polarised) on 4 vCPUs (AMD EPYC), summing to 87 s.", "Our DFT code, r²SCAN single point, 10 runs (spin-polarised): from 7 s (22 atoms, 48 k-points, light settings) to 33 s (44 atoms, 75 k-points) on 16 vCPUs (AMD EPYC), summing to 3.5 min.", "Our DFT code, r²SCAN relaxation, 3 runs (spin-polarised): from 10 s (22 atoms, 60 k-points, 5 steps) to 84 s (44 atoms, 24 k-points, 8 steps) on 16 vCPUs (AMD EPYC), summing to 2.2 min.", "Our DFT code, r²SCAN single point with band energies, 3 runs (44 atoms, 75 k-points, spin-polarised): from 56 s (bands at 11 k-points) to 83 s (bands at 68 k-points) on 16 vCPUs (AMD EPYC), summing to 3.6 min."]}}